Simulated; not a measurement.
{"formula": "NbV3Mo4", "space_group": "P4/mmm", "property": "relaxed structure and formation energy", "method": {"name": "r²SCAN", "program": "dft", "known_error": "On alloys and other crystals with few anions or none in our tests, it missed measured formation enthalpies by 0.05 eV per atom and volumes by 1.5% on average. Its competing phases and elements may have used any of our builds. Put on one zero, their energies agreed within 0.13 meV per atom in nine of ten, but about one magnetic run in fifty ended in another state."}, "notes": ["A learned potential took the relaxation's first steps, and DFT finished it. No distortion of lower symmetry was looked for, except any that an order of spins or orbitals brings, so the crystal may be unstable against one.", "The hull is built from a list of measured and predicted phases of these elements, in the same method. Most of those were relaxed by a learned potential and then loosely by DFT, which in a few left the potential's cell as it was.", "In our tests the cohesive energies of 22 transition metals missed by 0.4 eV per atom on average, and a compound carries its elements' errors in proportion.", "The states at the Fermi level are averaged over about 0.1 eV.", "A label such as V1 counts that element's sites, in the structure's order.", "The formation energy is relative to bcc Nb, bcc V and bcc Mo.", "Our list of phases has no other structure of this formula, so none was compared."], "values": {"formation_energy_eV_per_atom": -0.103, "energy_above_hull_meV_per_atom": 28, "cohesive_energy_eV_per_atom": 5.47, "band_gap_eV": 0.0, "states_at_fermi_level_per_eV_per_atom": 0.6, "unenhanced_sommerfeld_coefficient_mJ_per_K2_per_mol_of_atoms": 1.42, "density_g_per_cm3": 8.77, "volume_Å3_per_atom": 14.9, "magnetic_order": "none", "dimensions_of_bonding": 3, "is_polar": false, "nearest_neighbours_Å": {"V–Mo": 2.67, "Nb–Mo": 2.7}, "neighbours": {"Nb": "8 Mo at 2.70 Å and 6 V at 3.10 Å", "V1": "8 Mo at 2.67 Å, 4 V at 3.10 Å and 2 Nb at 3.10 Å", "V2": "8 Mo at 2.70 Å, 4 Nb at 3.10 Å and 2 V at 3.10 Å", "V3": "8 Mo at 2.67 Å and 6 V at 3.10 Å", "Mo": "6 V (4 at 2.67 and 2 at 2.70 Å), 2 Nb at 2.70 Å and 6 Mo (1 at 3.03, 4 at 3.10 and 1 at 3.17 Å)"}, "lowest_mixture_of_other_formulas": [{"formula": "VMo", "space_group": "Pm-3m", "share_of_atoms": 0.75, "formation_energy_eV_per_atom": -0.13, "structure_is_from": "OQMD"}, {"formula": "NbMo", "space_group": "Pm-3m", "share_of_atoms": 0.25, "formation_energy_eV_per_atom": -0.13, "structure_is_from": "OQMD"}], "energy_above_that_mixture_meV_per_atom": 28}, "structure": {"cell": {"a": 4.384, "c": 6.201}, "sites": [["Nb", "1a", 0, 0, 0], ["V", "1b", 0, 0, 0.5], ["V", "1c", 0.5, 0.5, 0], ["V", "1d", 0.5, 0.5, 0.5], ["Mo", "4i", 0, 0.5, 0.2554]], "relaxed_in": "r²SCAN", "before_relaxation": {"source": "a calculated one from the Alexandria database", "space_group": "P4/mmm", "cell": {"a": 4.413, "c": 6.223}, "sites": [["Nb", "1a", 0, 0, 0], ["V", "1b", 0, 0, 0.5], ["V", "1c", 0.5, 0.5, 0], ["V", "1d", 0.5, 0.5, 0.5], ["Mo", "4i", 0, 0.5, 0.2557]]}}, "notes_on_the_results": {"notes": ["No lower state came from starting with parallel or opposed spins."]}, "run_times": {"relaxation_and_ground_state": ["The learned potential PET-OMat, first guess at the structure, which DFT may not use (8 atoms): 11 s on 4 vCPUs (AMD EPYC).", "r²SCAN single point, 9 runs (8 atoms): from 5 s to 13 s (both of those: 256 k-points, spin-polarised, light settings) on 4 vCPUs (AMD EPYC), summing to 86 s.", "r²SCAN single point, 2 runs (16 atoms, 128 k-points, spin-polarised, light settings): 12 to 13 s each on 16 vCPUs (AMD EPYC).", "r²SCAN relaxation (8 atoms, 288 k-points, 4 steps): 13 s on 4 vCPUs (AMD EPYC).", "r²SCAN relaxation (8 atoms, 720 k-points, 4 steps): 7 s on 16 vCPUs (AMD EPYC).", "r²SCAN single point with band energies (8 atoms, 392 k-points, bands at 186 k-points): 13 s on 4 vCPUs (AMD EPYC).", "Together these used 17 vCPU-minutes."]}}